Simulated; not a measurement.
{"formula": "ZnAs2", "space_group": "P2_1/c", "property": "large polarons", "method": {"name": "r²SCAN, by Fröhlich's model and Feynman's solution of it, from the band masses, the Born charges and the vibrations at Γ", "program": "dft", "known_error": "In our tests on six simple semiconductors and halides, the electrons' coupling lay within 20% of the value that follows from measurements in five (listed by Devreese, arXiv:cond-mat/0004497) and was half of it in CuCl (whose measured phonon we took from memory), and holes, edges of d or f bands and compounds of Pb, Bi or Po weren't tested."}, "notes": ["Spin–orbit coupling is left out. Where an edge is made of the levels of As, other than s levels, it can change that carrier's mass severalfold, and the other values change with the mass.", "Masses are in electron masses, at the polar phonons' energy from each band edge, and α is the Fröhlich coupling. The model leaves out short-range forces, which can trap a carrier whatever its α."], "caution": "Some of these results are doubtful; see the notes after them.", "values": {"electron_frohlich_coupling": 0.095, "electron_polaron_binding_meV": 2.1, "electron_polaron_mass_m_e": 0.15, "hole_frohlich_coupling": 0.161, "hole_polaron_binding_meV": 3.6, "hole_polaron_mass_m_e": 0.28, "mean_longitudinal_polar_phonon_meV": 22}, "structure": {"cell": {"a": 9.274, "b": 7.69, "c": 8.015, "beta": 102.48}, "sites": [["Zn", "4e", 0.0817, 0.2493, 0.3946], ["Zn", "4e", 0.3888, 0.6002, 0.2232], ["As", "4e", 0.067, 0.7442, 0.8924], ["As", "4e", 0.2377, 0.5127, 0.4329], ["As", "4e", 0.2434, 0.5082, 0.9364], ["As", "4e", 0.3852, 0.5759, 0.7194]], "relaxed_in": "r²SCAN", "starting_structure": "a measured one from the Crystallography Open Database"}, "ground_state": {"method": "r²SCAN", "program": "dft", "energy_above_hull_meV_per_atom": 0, "magnetic_order": "none"}, "notes_on_the_results": {"notes": ["ε∞ is 11.45 and ε₀ is 12.8, and 1/ε∞ − 1/ε₀, as a mean over directions, is 0.00945. The longitudinal polar modes that screen most lie between 11 and 31 meV.", "Electrons, at Γ: the conductivity mass is 0.15, and α uses ⟨√m⟩² = 0.15. Summed over the polar modes, α is 0.10, and with a mean phonon of 22 meV the length √(ħ/2mω) is 33.4 Å. The polaron is bound by 2.1 meV, and its mass is 0.15.", "Holes, at Γ: the conductivity mass is 0.27, and α uses ⟨√m⟩² = 0.42. Summed over the polar modes, α is 0.16, and with a mean phonon of 22 meV the length √(ħ/2mω) is 20.2 Å. The polaron is bound by 3.6 meV, and its mass is 0.28. With the band's anisotropy, the coupling adds to the polaron's mass, to first order, as α = 0.25 would in a round band. By direction and band, the masses run from about 0.092 to 11 or more, so one mass stands for them only roughly. At 0.33 Å⁻¹ from this edge the band is still within 0.04 eV of it, so these carriers' values are rough.", "Each band within 0.12 eV of an edge is calculated out to 0.4 Å⁻¹ from it, and interpolated smoothly between the calculated directions. The conductivity mass is from the carriers' mean squared speed in those bands, by Boltzmann's weights. Their kT is set to two fifths of the phonons' energy, so that a parabolic band's current would be carried at that energy.", "For the coupling and the range of masses, a band is taken as a parabola in each direction, which understates α and the polaron's mass where it flattens further out. Where it doesn't reach the phonons' energy, the parabola is fitted where it comes nearest to that, and is rough. In the coupling, a split-off band counts by its Boltzmann factor at 300 K, or is left out if it's over 0.04 eV away and flat in some direction. A polaron's mass is the conductivity mass times the factor that Feynman's whole solution gives for the ellipsoid that best fits its band.", "With so narrow a calculated gap, ε∞ and a light band's mass can be far off, and the polarons' values with them.", "The remaining notes are on the crystal's structure and ground state.", "At its size, the gap in r²SCAN is typically 20 to 40% too narrow, by our tests, and can be under half the real one."]}, "run_times": {"this_property": ["r²SCAN DFPT Γ-point phonons, permittivity and Born charges with their ground state (24 atoms, 72 k-points, further k-points of its own for the field's response): 14 min on 16 vCPUs (AMD EPYC).", "r²SCAN single point with band energies, 3 runs (24 atoms, 40 k-points): from 13 s (bands at 5 k-points) to 2.7 min (bands at 169 k-points) on 16 vCPUs, summing to 3.6 min.", "Together these used 4.7 vCPU-hours."]}}